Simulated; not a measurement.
{"formula": "Ba2Pt3AuZn4", "space_group": "P-4m2", "property": "Bader charges", "method": {"name": "r²SCAN, with Bader's analysis of the density", "program": "our DFT code", "known_error": "In our tests on over 100 crystals, our DFT code's and VASP's mean charges of an element differed by 0.01 e in the median, and by about 0.3 e at most, in perchlorates, where our DFT code's match a calculation with all the electrons."}, "notes": ["Sites are numbered by element in the order of the structure's list, and are given only where an element's atoms differ by 0.05 e or more.", "A Bader charge is not an oxidation state: in a salt it's usually smaller, and in an alloy it also counts how the atoms share the space.", "Our own script averages the atoms' charges, and gives any maximum of the density on a bond between two like atoms of a non-metal or metalloid to those atoms.", "Electrons between the atoms, as in an electride, count as an atom's unless the density has a maximum there.", "The values leave out spin–orbit coupling."], "structure": {"cell": {"a": 4.559, "c": 10.194}, "sites": [["Ba", "2g", 0, 0.5, 0.248], ["Pt", "1a", 0, 0, 0], ["Pt", "2g", 0, 0.5, 0.6221], ["Au", "1b", 0.5, 0.5, 0], ["Zn", "1c", 0.5, 0.5, 0.5], ["Zn", "1d", 0, 0, 0.5], ["Zn", "2g", 0, 0.5, 0.8751]], "relaxed_in": "r²SCAN", "starting_structure": "a calculated one from the Alexandria database"}, "values": {"mean_charges_e": {"Ba": 1.33, "Pt": -1.13, "Au": -0.69, "Zn": 0.36}, "charges_of_unlike_sites_e": {"Pt1": -0.94, "Pt2": -1.23}, "mean_basin_volumes_Å3": {"Ba": 24.4, "Pt": 26.9, "Au": 23.9, "Zn": 14.6}}, "ground_state": {"method": "r²SCAN", "program": "our DFT code", "energy_above_hull_meV_per_atom": 40, "magnetic_order": "none"}, "run_times": {"this_property": ["Our DFT code, r²SCAN single point with Bader charges (10 atoms, 432 k-points): 40 s on 4 vCPUs (AMD EPYC)."]}}